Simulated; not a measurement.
{"formula": "KAuNpTe3", "space_group": "Cmcm", "property": "a calculation that gave no result", "of": {"calculation": "an absorption spectrum", "settings": {"gap": "HSE06", "wavelength": 589, "thickness": 500}}, "method": {"name": "an absorption spectrum, for the crystal as relaxed in r²SCAN+rVV10", "program": "dft"}, "notes": ["The remaining notes are on the crystal's structure and ground state.", "A partly filled 5f shell has several states in r²SCAN, and a calculation can end in one that is up to 0.1 eV per atom above the lowest, with another gap and another ranking of the magnetic orders.", "The ground state's moments on neptunium are the spins alone, without the orbital moments that spin–orbit coupling brings. The real moments on neptunium, and their order, may be quite different, or they may vanish.", "With moments on an open 5f shell, the gap in r²SCAN+rVV10 was typically one to two thirds of HSE06's in our tests, both without spin–orbit coupling, which may narrow them.", "r²SCAN+rVV10 can choose the wrong magnetic order, or give one to a crystal that really has none."], "caution": "The crystal's structure or ground state is in some doubt; see the notes after the results.", "structure": {"cell": {"a": 4.379, "b": 15.4, "c": 11.335}, "sites": [["K", "4c", 0, 0.2431, 0.25], ["Au", "4c", 0, 0.5362, 0.25], ["Np", "4a", 0, 0, 0], ["Te", "4c", 0, 0.9242, 0.25], ["Te", "8f", 0, 0.3642, 0.5504]], "relaxed_in": "r²SCAN+rVV10", "starting_structure": "a calculated one from the Open Quantum Materials Database"}, "ground_state": {"method": "r²SCAN+rVV10", "program": "dft", "energy_above_hull_meV_per_atom": 0, "magnetic_order": "antiferromagnetic"}, "notes_on_the_results": {"notes": ["It was stopped before it finished.", "The remaining notes are on the crystal's structure and ground state.", "The ground state's band edges weren't searched for again with spin–orbit coupling, so its gap with that may be too wide."]}, "run_times": {"this_calculation": ["r²SCAN+rVV10 single point with independent-particle optics, with its SCF unconverged, 4 runs (24 atoms, 192 k-points, spin-polarised): from 75 min (1 k-point for the optics, 87 empty bands) to 3.7 h (180 empty bands) on 16 vCPUs, summing to 8.4 h.", "r²SCAN+rVV10 single point with independent-particle optics (24 atoms, 192 k-points, 1 k-point for the optics, 87 empty bands, spin-polarised): 85 min on 32 vCPUs (Intel Xeon).", "r²SCAN+rVV10 single point with independent-particle optics, out of memory (24 atoms, 192 k-points, 180 empty bands, spin-polarised): 3 s on 32 vCPUs (Intel Xeon).", "Together these used 180 vCPU-hours."]}}